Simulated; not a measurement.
{"formula": "Cs2SnO12H6", "space_group": "P-3", "property": "electric field gradients and quadrupole couplings", "method": {"name": "r²SCAN+rVV10", "program": "dft", "known_error": "In our tests on 74 crystals, 83 quadrupole couplings of various elements lay typically 10% from the measured ones, and within 25% four times in five, though small ones can be far off."}, "notes": ["The gradients are for atoms at rest. Vzz is the tensor's principal value of largest size. A coupling is the size of eQVzz/h, for the isotope's tabulated quadrupole moment Q (Stone, IAEA, INDC(NDS)-0833, 2021). A site's number counts its element's sites in the structure's order.", "Spin–orbit coupling is left out, which can move the gradients at and beside Sn. In our tests it moved some heavy elements' by next to nothing, and Bi's in Bi₂Se₃ by over half.", "Our tests had no ²H. Where water or a CH₃, NH₃ or NH₄ group turns, a measured coupling is an average, and can be far smaller.", "The remaining notes are on the crystal's structure and ground state.", "The gap in r²SCAN+rVV10 is typically 20 to 30% too narrow, by our tests."], "structure": {"cell": {"a": 7.494, "c": 5.057}, "sites": [["Cs", "2d", "1/3", "2/3", 0.1147], ["Sn", "1a", 0, 0, 0], ["O", "6g", 0.0708, 0.26, 0.7722], ["O", "6g", 0.0775, 0.7158, 0.682], ["H", "6g", 0.0308, 0.7312, 0.5019]], "relaxed_in": "r²SCAN+rVV10", "starting_structure": "a measured one from the Crystallography Open Database"}, "values": {"sites": {"Cs": {"Vzz_1e21_V_per_m2": 1.06, "asymmetry": 0.0, "isotope": "133Cs", "quadrupole_coupling_size_MHz": 0.088, "highest_NQR_line_MHz": 0.019}, "Sn": {"Vzz_1e21_V_per_m2": -0.68, "asymmetry": 0.0}, "O1": {"Vzz_1e21_V_per_m2": 28.9, "asymmetry": 0.4, "Vzz_axis": "towards a neighbouring O", "isotope": "17O", "quadrupole_coupling_size_MHz": 17.9, "highest_NQR_line_MHz": 5.21}, "O2": {"Vzz_1e21_V_per_m2": 28.1, "asymmetry": 0.7, "Vzz_axis": "towards a neighbouring O", "isotope": "17O", "quadrupole_coupling_size_MHz": 17.4, "highest_NQR_line_MHz": 4.84}, "H": {"Vzz_1e21_V_per_m2": 2.52, "asymmetry": 0.25, "isotope": "2H", "quadrupole_coupling_size_MHz": 0.174, "highest_NQR_line_MHz": 0.142}}}, "ground_state": {"method": "r²SCAN+rVV10", "program": "dft", "energy_above_hull_meV_per_atom": 221, "magnetic_order": "none"}, "notes_on_the_results": {"notes": ["By Löwdin's projections, O1's p orbital along the axis of Vzz holds 1.05 electrons, and the two across it 1.80 each on average; O2's p orbital along the axis of Vzz holds 1.05 electrons, and the two across it 1.78 each on average. These counts move charge from anions to cations, so they compare only between sites with like neighbours, and to about 0.03 electron. In our tests such counts followed large changes of a gradient, but not always those of about 10%."]}, "run_times": {"this_property": ["r²SCAN+rVV10 single point with electric field gradients (21 atoms, 162 k-points): 8 s on 16 vCPUs (AMD EPYC).", "r²SCAN+rVV10 single point (21 atoms, 162 k-points): 10 s on 16 vCPUs (AMD EPYC).", "Together these used 4.8 vCPU-minutes."]}}